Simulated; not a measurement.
{"formula": "GaAl7N8", "space_group": "Cm", "property": "a dopant's or impurity's charge states, levels and formation energy", "of": {"defect": "Ba on Ga's site"}, "series": ["Guests on Ga's site in GaAl7N8 (Cm)", "Ba on Ga's site in different crystals"], "results": {"r²SCAN": {"method": {"name": "r²SCAN supercell at one k-point, searched from several starting structures in PBEsol, corrected for its size, and set against HSE06's band edges, with the energies of the states that are stable or nearly so from a larger supercell of 128 atoms", "program": "VASP 6.6.1 for the supercells and the alignment of the band edges, and our DFT code for the host's permittivities, gap in HSE06 and competing phases, with our own scripts for the search, the relaxations and the size correction", "known_error": "As it's run here, 23 levels of single acceptors were 0.20 eV from measured ones on average, or 48% of their mean depth, and mostly too deep. It gave no value for 1 more, which may be the harder ones. The tests of the method as it's run here weren't blind: the calculation, and our rules for which values count, were refined after results on those cases had been seen, though nothing was fitted to them. With earlier builds and no larger supercell, a blind test missed our pass mark on 15 acceptors, whose depths were 0.20 eV from measured ones on average (75% of the mean depth), and mostly too large. Localised holes have come out as much as 0.8 eV too deep, which for Zn in Ga₂O₃ was 108% of the measured depth. Formation energies were checked only for 8 interstitial 3d metals in Si, and were 0.43 eV (16%) from measured ones on average, and mostly too low.", "formation_energies": "They are VASP's, all lowered by 0.01 eV, which is our DFT code's difference from it on single points at a charge of −1, each with its own elements. That is because VASP's PAW files here are lighter."}, "values": {"host_band_gap_in_HSE06_eV": 5.23, "stable_charges": [2, 1, 0, -1], "further_charges_may_be_stable": true, "transition_levels": [{"charges": "+2/+1", "above_valence_band_eV": 0.62, "below_conduction_band_eV": 4.61}, {"charges": "+1/0", "above_valence_band_eV": null, "below_conduction_band_eV": null}, {"charges": "0/-1", "rests_on": "the carrier's orbital in the distorted cell without it, which avoids self-interaction", "above_valence_band_eV": 1.92, "below_conduction_band_eV": 3.31, "kind": "hole localised at the defect"}], "formation_energy_with_fermi_level_at_valence_band_top_eV": {"+2": 5.32, "+1": 5.94, "0": 6.98, "-1": 8.9}, "formation_energy_with_fermi_level_in_mid_gap_eV": 6.29, "growth_for_these_energies": {"favours_the_defect": "most", "chemical_potentials_from_elements_at_0_K_eV": {"Ba": -1.44, "Ga": -0.27}, "in_equilibrium_with": ["N₂ gas at 1000 K and 1 bar", "solid BaGa₄ from the Materials Project", "solid GaN from the Materials Project"]}, "unpaired_electrons": {"+2": 1, "+1": 2, "0": 1, "-1": 0}, "capture_of_a_carrier": {"charge_before": 0, "captures": "electron", "zero_phonon_line_eV": 3.31, "relaxation_energy_eV": 0.72, "mean_phonon_energy_meV": 69, "huang_rhys_factor": 10.5, "classical_barrier_to_nonradiative_capture_eV": 2.32, "emission_peak_if_radiative_eV": 2.59, "emission_width_at_300_K_eV": 0.56}}, "bader_charges": {"method": "Bader's partition of r²SCAN's density in our DFT code, on VASP's structures and spins, in units of e. They are usually much smaller than formal charges.", "by_the_cell's_charge": {"+3": {"guest": 1.44, "atom_that_it_replaces": 1.65, "nearest_neighbours": [{"element": "N", "count": 4, "mean_charge": -1.79, "in_the_perfect_crystal": -2.29}]}, "+2": {"guest": 1.39, "atom_that_it_replaces": 1.65, "nearest_neighbours": [{"element": "N", "count": 4, "mean_charge": -1.94, "in_the_perfect_crystal": -2.29}]}, "+1": {"guest": 1.37, "atom_that_it_replaces": 1.65, "nearest_neighbours": [{"element": "N", "count": 4, "mean_charge": -2.09, "in_the_perfect_crystal": -2.29}]}, "−1": {"guest": 1.25, "atom_that_it_replaces": 1.65, "nearest_neighbours": [{"element": "N", "count": 4, "mean_charge": -2.39, "in_the_perfect_crystal": -2.29}]}}}, "second_code": {"method": "Our DFT code repeated the stable states in r²SCAN as single points on VASP's structures and spins, with its own PAW files and its own energies of the elements. It then searched each for a lower electronic state, with the spin free and the atoms held. The structures, the band edges, any change in a larger supercell and any hydrogen-like estimate are taken from the first calculation, so those aren't checked. For a localised carrier only the closed shell at its structure was repeated, since its energy is taken from that.", "levels_above_valence_band": {"(+2/+1)": {"VASP_eV": 0.62, "dft_eV": 0.61, "difference_as_percent_of_the_gap": -0.2}, "(0/−1)": {"VASP_eV": 1.92, "dft_eV": 1.9, "difference_as_percent_of_the_gap": -0.5}}, "formation_energy_from_the_elements_in_mid_gap": {"VASP_eV": 5.13, "dft_eV": 5.12, "difference_as_percent": -0.2}, "search_by_charge": {"+3": "It found no state more than 0.05 eV lower.", "+2": "It found no state more than 0.05 eV lower.", "+1": "It found no state more than 0.05 eV lower.", "−1": "It found no state more than 0.05 eV lower."}}}, "HSE06": {"method": {"name": "HSE06 supercell at one k-point, with the atoms relaxed from where r²SCAN left them after a search in PBEsol, and corrected for its size, with r²SCAN's changes of energy in a larger supercell of 128 atoms", "program": "Our DFT code, after the semilocal runs in VASP 6.6.1, with our own scripts for the search, the relaxations and the size correction", "known_error": "As it's run here, 22 levels of single acceptors were 0.12 eV from measured ones on average, or 29% of their mean depth. It gave no value for 2 more, which may be the harder ones. The tests of the method as it's run here weren't blind: the calculation, and our rules for which values count, were refined after results on those cases had been seen, though nothing was fitted to them. It usually binds a localised hole less deeply than the study in r²SCAN does."}, "values": {"host_band_gap_eV": 5.23, "stable_charges": [2, 1, 0, -1], "transition_levels": [{"charges": "+2/+1", "above_valence_band_eV": 0.45, "below_conduction_band_eV": 4.78}, {"charges": "+1/0", "above_valence_band_eV": 0.95, "below_conduction_band_eV": 4.28}, {"charges": "0/-1", "above_valence_band_eV": 1.61, "below_conduction_band_eV": 3.62}], "capture_of_a_carrier": {"charge_before": 0, "captures": "electron", "zero_phonon_line_eV": 3.62, "relaxation_energy_eV": 0.77, "mean_phonon_energy_meV": 69, "huang_rhys_factor": 11.2, "classical_barrier_to_nonradiative_capture_eV": 2.61, "emission_peak_if_radiative_eV": 2.84, "emission_width_at_300_K_eV": 0.58}}}, "DD-RSH-CAM": {"method": {"name": "DD-RSH-CAM supercell at one k-point, with the atoms relaxed from where r²SCAN left them after a search in PBEsol, and corrected for its size, with r²SCAN's changes of energy in a larger supercell of 128 atoms", "program": "Our DFT code, after the semilocal runs in VASP 6.6.1, with our own scripts for the search, the relaxations and the size correction", "known_error": "As it's run here, 20 levels of single acceptors were 0.53 eV from measured ones on average, or 122% of their mean depth, and mostly too deep. We count that as a miss. It gave no value for 4 more, which may be the harder ones. The tests of the method as it's run here weren't blind: the calculation, and our rules for which values count, were refined after results on those cases had been seen, though nothing was fitted to them. Localised holes have come out over 1 eV too deep, which for Li in MgO is over 150% of the measured depth."}, "values": {"host_band_gap_eV": 5.99, "stable_charges": [2, 1, 0, -1], "further_charges_may_be_stable": true, "transition_levels": [{"charges": "+2/+1", "above_valence_band_eV": 1.09, "below_conduction_band_eV": 4.9}, {"charges": "+1/0", "above_valence_band_eV": 1.59, "below_conduction_band_eV": 4.4}, {"charges": "0/-1", "above_valence_band_eV": 2.28, "below_conduction_band_eV": 3.71}], "capture_of_a_carrier": {"charge_before": 0, "captures": "electron", "zero_phonon_line_eV": 3.71, "relaxation_energy_eV": 0.82, "mean_phonon_energy_meV": 70, "huang_rhys_factor": 11.7, "classical_barrier_to_nonradiative_capture_eV": 2.54, "emission_peak_if_radiative_eV": 2.89, "emission_width_at_300_K_eV": 0.6}}}}, "agreement": "The functionals r²SCAN, HSE06 and DD-RSH-CAM agree that this defect can turn positive (a donor level) or negative (an acceptor level), and that it is stable at a charge of +2, +1, 0 and −1. A level counts here however deep it is, and needn't dope the crystal. Further charges may be stable in r²SCAN and DD-RSH-CAM. Of the levels that can be compared, (+2/+1) differs most: r²SCAN, HSE06 and DD-RSH-CAM put it 12%, 9% and 18% of the way up their gaps, and differ by 9% of the gap. Levels that aren't settled in r²SCAN are left out of this comparison, and may differ more. These results aren't independent: the hybrids start from r²SCAN's structures and spins, or from each other's, and try no other charge, and r²SCAN takes HSE06's band edges.", "formation_energy_from_the_elements_in_mid_gap": {"about": "The guest comes from its element at 0 K, and any atom that it replaces returns to its own, so no compound limits their chemical potentials. The Fermi level is in the middle of HSE06's gap, and each method has its own lowest charge there. The elements have r²SCAN's structures and magnetic orders in each method, but for weak moments and moves worth under 0.05 eV, and any change that r²SCAN found in a larger supercell is added in each, except as the notes on HSE06 say. Unless it's noted otherwise, the r²SCAN and rev-vdW-DF2 values are VASP's, shifted by our DFT code's difference from it on single points in r²SCAN. The HSE06 value comes from the same code and supercells as its levels, with no dispersion forces. The rev-vdW-DF2 value comes from single points in VASP on r²SCAN's structures and spins, at each charge within 0.5 eV of the lowest in r²SCAN. HSE06's and rev-vdW-DF2's formation energies haven't been checked against measurements.", "r²SCAN": {"program": "VASP, shifted towards our DFT code", "charge": -1, "energy_eV": 5.12}, "HSE06": {"program": "our DFT code", "charge": -1, "energy_eV": 5.1, "by_charge_with_fermi_level_at_valence_band_top_eV": {"+2": 4.71, "+1": 5.16, "0": 6.11, "−1": 7.72}}, "rev-vdW-DF2": {"program": "VASP, shifted towards our DFT code", "charge": -1, "energy_eV": 4.77}, "agreement": {"on_the_sign": "they agree", "spread_eV": 0.35, "spread_as_percent_of_the_mean_size": 7}}, "explaining_quantities": {"about": "These are for the first supercell, and the charges that came out stable, except those whose energy is only an estimate. Each functional relaxes from the last one's structure, and stops once it's predicted to gain under 8 meV more (16 in r²SCAN, after its first step), so distances may be a few hundredths of an Å off its own minimum, or still the last one's. One k-point can split bonds that should be equal, by as much as 6% for a soft centre in a narrow gap, and so a splitting of that size doesn't show a real distortion. A guest's move off its site may be false too. Orbitals are Kohn–Sham ones at the supercell's one k-point, which misses the band edges, and count from that functional's own valence-band top with no correction for the cell's charge, so they aren't transition levels. The nearest atoms needn't all be bonded.", "host_band_edges_on_r²SCAN's_structure_with_the_mean_potentials_aligned": {"r²SCAN": {"valence_band_top_eV": 0.0, "conduction_band_bottom_eV": 4.48}, "HSE06": {"valence_band_top_eV": -0.63, "conduction_band_bottom_eV": 4.59}}, "host_static_permittivity_in_r²SCAN_principal_values": [8.0, 8.0, 9.3], "r²SCAN": {"moments_and_shares": "within VASP's atomic spheres", "nearest_atoms_of_the_replaced_atom_Å": {"N": [1.94, 1.94, 1.94, 1.95]}, "by_charge": {"+3": {"is_settled": false, "nearest_atoms_Å": {"N": [2.37, 2.38, 2.38, 2.4]}, "guest_off_its_site_Å": 0.04, "largest_move_of_a_host_atom_Å": 0.46, "the_cell's_moment_μB": 4, "moment_on_the_guest_μB": 0.19, "highest_filled_orbital": {"eV": -0.27, "percent_on_the_guest": 0}, "lowest_empty_orbital": {"eV": 0.75, "percent_on_the_guest": 6}}, "+2": {"nearest_atoms_Å": {"N": [2.34, 2.36, 2.37, 2.4]}, "guest_off_its_site_Å": 0.16, "largest_move_of_a_host_atom_Å": 0.48, "the_cell's_moment_μB": 1, "moment_on_the_guest_μB": 0.04, "highest_filled_orbital": {"eV": 0.35, "percent_on_the_guest": 11}, "lowest_empty_orbital": {"eV": 0.88, "percent_on_the_guest": 9}}, "+1": {"nearest_atoms_Å": {"N": [2.36, 2.37, 2.39, 2.39]}, "guest_off_its_site_Å": 0.17, "largest_move_of_a_host_atom_Å": 0.53, "the_cell's_moment_μB": 2, "moment_on_the_guest_μB": 0.12, "highest_filled_orbital": {"eV": 0.57, "percent_on_the_guest": 8}, "lowest_empty_orbital": {"eV": 0.79, "percent_on_the_guest": 12}}, "0": {"nearest_atoms_Å": {"N": [2.33, 2.38, 2.38, 2.46]}, "guest_off_its_site_Å": 0.2, "largest_move_of_a_host_atom_Å": 0.57, "percent_of_the_trapped_carrier_on_the_guest": 14}, "-1": {"nearest_atoms_Å": {"N": [2.41, 2.41, 2.41, 2.49]}, "guest_off_its_site_Å": 0.13, "largest_move_of_a_host_atom_Å": 0.66, "the_cell's_moment_μB": 0, "highest_filled_orbital": {"eV": 0.77, "percent_on_the_guest": 10}, "lowest_empty_orbital": {"eV": 5.5, "percent_on_the_guest": 2}}}}, "HSE06": {"moments_and_shares": "Hirshfeld's and Voronoi's, in our DFT code", "nearest_atoms_of_the_replaced_atom_Å": {"N": [1.93, 1.93, 1.94, 1.95]}, "by_charge": {"+2": {"nearest_atoms_Å": {"N": [2.33, 2.34, 2.36, 2.39]}, "guest_off_its_site_Å": 0.17, "largest_move_of_a_host_atom_Å": 0.48, "the_cell's_moment_μB": 1, "moment_on_the_guest_μB": 0.09, "highest_filled_orbital": {"eV": 0.28, "percent_on_the_guest": 9}, "lowest_empty_orbital": {"eV": 1.75, "percent_on_the_guest": 8}}, "+1": {"nearest_atoms_Å": {"N": [2.34, 2.36, 2.36, 2.39]}, "guest_off_its_site_Å": 0.16, "largest_move_of_a_host_atom_Å": 0.52, "the_cell's_moment_μB": 2, "moment_on_the_guest_μB": 0.2, "highest_filled_orbital": {"eV": 0.5, "percent_on_the_guest": 8}, "lowest_empty_orbital": {"eV": 1.81, "percent_on_the_guest": 9}}, "0": {"nearest_atoms_Å": {"N": [2.34, 2.38, 2.38, 2.46]}, "guest_off_its_site_Å": 0.2, "largest_move_of_a_host_atom_Å": 0.56, "the_cell's_moment_μB": 1, "moment_on_the_guest_μB": 0.11, "highest_filled_orbital": {"eV": 0.51, "percent_on_the_guest": 9}, "lowest_empty_orbital": {"eV": 2.19, "percent_on_the_guest": 11}}, "-1": {"nearest_atoms_Å": {"N": [2.38, 2.38, 2.39, 2.46]}, "guest_off_its_site_Å": 0.13, "largest_move_of_a_host_atom_Å": 0.65, "the_cell's_moment_μB": 0, "highest_filled_orbital": {"eV": 0.72, "percent_on_the_guest": 9}, "lowest_empty_orbital": {"eV": 6.23, "percent_on_the_guest": 2}}}}, "DD-RSH-CAM": {"moments_and_shares": "Hirshfeld's and Voronoi's, in our DFT code", "nearest_atoms_of_the_replaced_atom_Å": {"N": [1.93, 1.93, 1.94, 1.95]}, "by_charge": {"+3": {"is_settled": false, "nearest_atoms_Å": {"N": [2.35, 2.36, 2.36, 2.39]}, "guest_off_its_site_Å": 0.03, "largest_move_of_a_host_atom_Å": 0.44, "the_cell's_moment_μB": 4, "moment_on_the_guest_μB": 0.4, "highest_filled_orbital": {"eV": -0.32, "percent_on_the_guest": 0}, "lowest_empty_orbital": {"eV": 2.87, "percent_on_the_guest": 6}}, "+2": {"nearest_atoms_Å": {"N": [2.35, 2.35, 2.36, 2.39]}, "guest_off_its_site_Å": 0.15, "largest_move_of_a_host_atom_Å": 0.48, "the_cell's_moment_μB": 1, "moment_on_the_guest_μB": 0.09, "highest_filled_orbital": {"eV": 0.32, "percent_on_the_guest": 9}, "lowest_empty_orbital": {"eV": 3.03, "percent_on_the_guest": 9}}, "+1": {"nearest_atoms_Å": {"N": [2.35, 2.36, 2.36, 2.39]}, "guest_off_its_site_Å": 0.16, "largest_move_of_a_host_atom_Å": 0.52, "the_cell's_moment_μB": 2, "moment_on_the_guest_μB": 0.2, "highest_filled_orbital": {"eV": 0.49, "percent_on_the_guest": 8}, "lowest_empty_orbital": {"eV": 3.08, "percent_on_the_guest": 9}}, "0": {"nearest_atoms_Å": {"N": [2.35, 2.38, 2.38, 2.46]}, "guest_off_its_site_Å": 0.19, "largest_move_of_a_host_atom_Å": 0.57, "the_cell's_moment_μB": 1, "moment_on_the_guest_μB": 0.11, "highest_filled_orbital": {"eV": 0.51, "percent_on_the_guest": 9}, "lowest_empty_orbital": {"eV": 3.48, "percent_on_the_guest": 12}}, "-1": {"nearest_atoms_Å": {"N": [2.38, 2.39, 2.39, 2.47]}, "guest_off_its_site_Å": 0.13, "largest_move_of_a_host_atom_Å": 0.65, "the_cell's_moment_μB": 0, "highest_filled_orbital": {"eV": 0.72, "percent_on_the_guest": 9}, "lowest_empty_orbital": {"eV": 7.07, "percent_on_the_guest": 2}}}}}, "structure": {"host": {"relaxed_in": "r²SCAN", "relaxed_by": "our DFT code", "cell": {"a": 10.019, "b": 6.231, "c": 7.364, "beta": 132.87}, "sites": [["Ga", "2a", 0, 0, 0], ["Al", "2a", 0.0854, 0, 0.6667], ["Al", "2a", 0.5012, 0, 0.0005], ["Al", "2a", 0.5827, 0, 0.666], ["Al", "4b", 0.2511, 0.2502, 0.5008], ["Al", "4b", 0.3348, 0.2494, 0.1681], ["N", "2a", 0.3109, 0, 0.0007], ["N", "2a", 0.3929, 0, 0.6667], ["N", "2a", 0.8052, 0, 1], ["N", "2a", 0.8928, 0, 0.6602], ["N", "4b", 0.0613, 0.2506, 0.5008], ["N", "4b", 0.1471, 0.2548, 0.1709]], "starting_structure": "an ordered model of a disordered alloy, made by putting other elements into a structure from the Materials Project or the Crystallography Open Database and relaxing it with the learned potential PET-OMat"}, "defect_in_r²SCAN": {"supercell_vectors_Å": [[-5.009, -6.231, -5.396], [5.009, -6.231, 5.396], [-5.01, -6.231, 5.398]], "the_16_nearest_atoms_from_the_guest_by_charge_Å": {"+3, not settled": [["N", 0.8, 0.0, -2.23], ["N", 0.78, -1.92, 1.16], ["N", 0.78, 1.93, 1.16], ["N", -2.4, 0.0, 0.03], ["N", 3.02, 0.0, 0.04], ["Al", -2.62, 0.0, -1.87], ["Al", 0.01, -1.64, -2.78], ["Al", 0.01, 1.64, -2.78], ["Al", 0.01, -3.23, 0.02], ["Al", 0.01, 3.24, 0.02], ["Al", -2.61, -1.64, 0.99], ["Al", -2.61, 1.64, 0.99], ["Al", 2.69, 0.0, -1.85], ["Al", 2.66, -1.61, 0.99], ["Al", 2.66, 1.62, 0.99], ["Al", 0.0, -1.6, 2.85]], "+2": [["N", 0.8, -1.96, 0.99], ["N", 0.79, 1.99, 0.98], ["N", 0.74, 0.02, -2.25], ["N", -2.39, 0.02, -0.17], ["N", 3.05, 0.02, -0.14], ["Al", 0.01, -1.61, 2.67], ["Al", 0.01, 1.64, 2.67], ["Al", -2.6, -1.62, 0.8], ["Al", -2.61, 1.66, 0.8], ["Al", 2.68, -1.6, 0.79], ["Al", 0.02, -3.22, -0.18], ["Al", 2.67, 1.64, 0.79], ["Al", 0.02, 3.26, -0.18], ["Al", 2.57, 0.02, -2.03], ["Al", 0.05, -1.53, -2.92], ["Al", -2.58, 0.02, -2.07]], "+1": [["N", 0.89, -1.85, 1.16], ["N", 0.88, 0.16, -2.2], ["N", 0.82, 1.98, 1.05], ["N", -2.39, 0.15, 0.0], ["Al", 0.1, -3.1, 0.0], ["Al", -2.56, -1.49, 0.95], ["N", 3.14, 0.13, 0.01], ["Al", 0.11, -1.44, -2.8], ["Al", -2.55, 0.14, -1.88], ["Al", 0.1, -1.5, 2.82], ["Al", -2.53, 1.77, 0.95], ["Al", 2.73, -1.48, 0.95], ["Al", 0.11, 1.75, 2.74], ["Al", 0.11, 1.74, -2.79], ["Al", 2.71, 0.15, -1.86], ["Al", 2.65, 1.75, 0.94]], "0": [["N", 0.91, 0.0, -2.15], ["N", 0.81, 1.84, 1.28], ["N", 0.81, -1.84, 1.28], ["N", -2.45, 0.0, 0.19], ["Al", -2.6, 0.0, -1.66], ["Al", 0.07, 1.63, -2.63], ["Al", 0.07, -1.63, -2.63], ["N", 3.16, 0.0, 0.19], ["Al", 0.1, 3.15, 0.24], ["Al", 0.1, -3.16, 0.24], ["Al", -2.56, -1.59, 1.13], ["Al", -2.56, 1.59, 1.13], ["Al", 2.79, 0.0, -1.67], ["Al", 2.63, 1.59, 1.14], ["Al", 2.63, -1.6, 1.14], ["Al", 0.1, 1.61, 2.93]], "-1": [["N", 0.91, -1.91, 1.14], ["N", 0.91, 1.91, 1.14], ["N", 0.94, 0.0, -2.22], ["N", -2.49, 0.0, 0.02], ["Al", -2.54, 0.0, -1.83], ["Al", -2.52, -1.6, 0.96], ["Al", -2.52, 1.6, 0.96], ["Al", 0.17, 3.17, 0.06], ["Al", 0.17, -3.17, 0.06], ["Al", 0.17, 1.56, -2.77], ["Al", 0.17, -1.56, -2.77], ["Al", 0.17, 1.63, 2.77], ["Al", 0.16, -1.63, 2.77], ["N", 3.23, 0.0, 0.03], ["Al", 2.71, 1.6, 0.96], ["Al", 2.71, -1.6, 0.96]]}}}, "notes": {"on all the methods": ["Charges from +3 to −1 were calculated, in a supercell of 64 atoms whose images lie 9.6 Å apart. There, at one mean-value k-point, away from Γ, VASP relaxed 61 defect structures with PBEsol, and then, with r²SCAN, the best at each charge that the defect held. A relaxation stops, often at its first step in the second functional, once it is predicted to gain under 4 meV more in the first or 8 meV in the second (16 after its first step), and that gain is counted. One that runs out of steps may have up to 50 meV left. The size correction (after Kumagai and Oba) uses a static permittivity of 8.0 to 9.3 by axis. Of the structures in PBEsol, 28 began from random distortions, at charges of +3, +2, +1, 0 and −1. Where PBEsol left other forms near the best there, the lowest few were relaxed in r²SCAN too. Last, one in PBEsol began from the best structure of a nearby charge. That stage found no clearly lower state that is counted.", "Only the nearest neighbours are listed, so longer bonds may be left out.", "Every value leaves out spin–orbit coupling, which in r²SCAN hardly changes the host's gap.", "The host was relaxed with its symmetry kept. On a coarser k-mesh that both codes took, VASP's gap with the supercell's PAW files differs from our DFT code's in HSE06 by −0.008 eV (−0.2%), and in DD-RSH-CAM by −0.045 eV (−0.7%). The conduction-band bottom is set by our DFT code's gap, so depths below it from VASP's cells would change by as much against VASP's own.", "DD-RSH-CAM's share of exact exchange comes from the electronic permittivity in r²SCAN, and wasn't made self-consistent. Fitted to the screening in the random-phase approximation on r²SCAN's bands, its inverse range is 1.44 Å⁻¹.", "The search can still miss a lower structure. In 91 settled defects of a random sample, twelve further random starting structures at each charge that they held lowered the least energy at some Fermi level by over 0.1 eV in 11, in r²SCAN's first supercell. The median of those falls was 0.4 eV (17% of the gap), and the largest 1.9 eV. Counting unstable charges too, 27 of 424 states fell by over 0.1 eV. This record's values include no such further random structures.", "To scale any error here, 0.1 eV is 1.9% of this crystal's gap in HSE06. The tests and other runs of ours that the methods' notes cite mostly used earlier builds of the programs."], "on r²SCAN": ["Aligned by the mean electrostatic potential, HSE06's valence-band top lies 0.63 eV below r²SCAN's, and its conduction-band bottom 0.11 eV above r²SCAN's, whose gap is 4.48 eV with the supercell's settings. Unless it is said below, a deep level stays put while those edges move, so its depth changes by that edge's shift.", "With r²SCAN, VASP also relaxed the states that are stable or nearly so in a larger supercell, of 128 atoms whose images lie 11.8 Å apart, and corrected them likewise. That changed their energies by +0.10 eV at +3, −0.31 eV at +2, +0.03 eV at +1, +0.11 eV at 0, +0.11 eV at 0 with the hole trapped and +0.14 eV at −1. The results include those changes, while the structures and the relaxation that follows a capture are the first cell's. Any other charge takes the change of the nearest one that was repeated without a trapped carrier. Counting from the valence-band top, the first cell alone gave (+3/+1) at 0.41 eV; (+1/0) unsettled at 0.96 eV; (0/−1) at 1.89 eV. Not all of that is settled. A still larger cell might move (+3/+2), (+2/+1) and the formation energy by up to as much again, either way. For the charge +2 the larger cell seems to have fallen into a lower form. Relaxed again in r²SCAN from DD-RSH-CAM's structure, the first cell reaches a like one, 0.40 eV below its earlier state. So at that charge r²SCAN's structure, orbitals and any capture are that form's, as are any single points on it, while its energy is still the larger cell's.", "The level (+1/0) isn't settled, since if the localised hole comes out too deep, it comes out too near the valence band. The crossing (+1/−1) doesn't depend on that, and lies 1.48 eV above the valence-band top. At the level (0/−1) the hole is localised on a single N (one with 3 Al and 1 Ba neighbours). Its energy is taken from the orbital that it empties, in the distorted cell with that orbital filled, since r²SCAN would spread it out, and moves with the valence-band top from r²SCAN to HSE06.", "At a charge of −1, it has 4 N at 2.41 to 2.49 Å, where Ga had 4 N at 1.94 Å. At a charge of +1, with two unpaired electrons and 62% of the atoms' spin on three N, it has 4 N at 2.36 to 2.39 Å, where Ga had 4 N at 1.94 Å. At a charge of +2, with one unpaired electron and 74% of the atoms' spin on three N, it has 4 N at 2.34 to 2.40 Å, where Ga had 4 N at 1.94 Å. At a charge of +3, with four unpaired electrons and 68% of the atoms' spin on four N, it has 4 N at 2.37 to 2.40 Å, where Ga had 4 N at 1.94 Å. At a charge of 0 the defect has the localised hole. 62% of its orbital is on one N, with 14% on one Ba nearby. The N's 3 bonds to Al, of 1.83 Å, lengthen by between 0.07 and 0.10 Å, and its bond to Ba, of 2.41 Å, shortens by 0.08 Å.", "These energies put the crystal 2 meV per atom above its competing phases of other formulas, which is within the functional's error, so it is taken as level with them, which narrows the chemical potentials' range or fixes them.", "At a charge of 0 the defect can capture an electron from the conduction-band bottom, which frees 3.31 eV. The atoms then move, by 2.3 amu^½ Å in mass-weighted distance, and give 0.72 eV to phonons, so the emission peaks at 2.59 eV. Of that relaxation, 0.25 eV is the correction for the cell's size, mostly for the ions' polarisation beyond it. The motion and its forces are only those within the cell. By the forces that set off that motion, the phonons' mean energy is 69 meV, and so the Huang–Rhys factor is 10. That makes the band 0.52 eV wide at half its height in the cold, and 0.56 eV at 300 K. The two states' parabolas cross 2.3 eV up, which is the classical barrier to capture without light. Any error in HSE06's gap passes into these energies. Stiff modes rule the phonons' mean energy, so the Huang–Rhys factor is a lower bound. In our tests of an earlier version of this method in GaN, emission peaks were 0.15 to 0.9 eV too low, or 4 to 26% of its gap.", "At a charge of +3 the last hole lies on the host, is repelled by the defect, and is bound by less than the valence-band top moves from r²SCAN to HSE06, so that charge isn't counted. Whether a charge more positive than +2 is stable isn't known, since that turns on an energy that this method can't give.", "These numbers aren't settled, and are only for information. With the Fermi level at the valence-band top, the formation energy came out at 5.18 eV at a charge of +3. Counted from the valence-band top, the runs put the level (+3/+2) at 0.14 eV and the level (+1/0) at 1.04 eV.", "N₂ is taken as no richer than at 1000 K and 1 bar, and all else is at 0 K.", "The supercell's shape and volume were held, and the strain around this Ba reaches its images, so the formation energies may be too high or too low.", "The level (+2/+1) lies inside r²SCAN's own valence band, and would leave the gap if it moved with that edge to HSE06's. HSE06 often makes so wide a gap too narrow, by a few tenths of an eV or, in the widest, by over 2 eV, so levels may lie further from one edge or both than is given, and one just inside the true gap may be missed. The edges' error also passes into the formation energies of charged states, and of those with a shallow or localised carrier.", "The chemical potentials rest on energies at 0 K in r²SCAN, by our DFT code, of the elements, the host and any competing phases, each relaxed within its symmetry and searched for lower magnetic states in small cells. Those phases were picked from lists of known and predicted crystals by earlier calculations and learned potentials' estimates, so one may have been missed. Unmeasured cells that seem to be only the host with a little of the guest weren't counted."], "on HSE06": ["Our DFT code then relaxed the perfect cell and seven of the defect's structures in HSE06, on the same lattice. The perfect cell's atoms moved by up to 0.01 Å, which gained 0.01 eV, and the defect's structures were given the same moves beforehand. The valence-band top and the gap of 5.23 eV are HSE06's by our DFT code for the crystal's own cell, whose atoms were relaxed likewise, but on a k-mesh and with its symmetry kept. That hardly changed the gap.", "At each structure's end our DFT code searched for a lower electronic state, with the net spin free. The atoms were held in that search, so it can miss a state that is lower only once they have moved. For the states that count it found none more than 0.03 eV lower.", "With r²SCAN, VASP also relaxed the states that are stable or nearly so in a larger supercell, of 128 atoms whose images lie 11.8 Å apart, and corrected them likewise. That changed their energies by +0.10 eV at +3, −0.31 eV at +2, +0.03 eV at +1, +0.11 eV at 0 and +0.14 eV at −1. HSE06 wasn't run in that cell, and its energies at those charges are given the same changes. A still larger cell might move a level by up to as much again, either way. Any other charge takes the change of the nearest one that was repeated without a trapped carrier. Where its own hole is spread and not trapped, that state takes the change of the one without it. An exception is a charge of +2, where HSE06's energy is changed by +0.07 eV instead. There the larger cell seems to have fallen into a lower form that HSE06's cell already has, and whose gain would otherwise count twice. Relaxed in r²SCAN from HSE06's structure, and corrected likewise, the first cell too ends below its earlier energy, by at least the part that is left out.", "As the Fermi level rises through the gap, the defect's charge goes from +2 to +1, then 0, then −1. (+2/+1) lies 0.45 eV above the valence-band top and 4.78 eV below the conduction-band bottom. (+1/0) lies 0.95 eV above the valence-band top and 4.28 eV below the conduction-band bottom. (0/−1) lies 1.61 eV above the valence-band top and 3.62 eV below the conduction-band bottom.", "Counting from the valence-band top, the study from r²SCAN's energies, in the same gap, has (+3/+2) at 0.14 eV; (+2/+1) at 0.62 eV; (+1/0) unsettled at 1.04 eV; (0/−1) at 1.92 eV. That study's energy at a charge of 0 isn't plain r²SCAN's, whose self-interaction tends to spread a carrier. The trapped hole's energy is taken from its orbital, as calculated in the same structure without that carrier. Not all of that study's levels are settled.", "At a charge of −1, it has 4 N at 2.38 to 2.46 Å, where Ga had 4 N at 1.93 Å. At a charge of 0, with one unpaired electron and 64% of the atoms' spin on one N, it has 4 N at 2.34 to 2.46 Å, where Ga had 4 N at 1.93 Å. At a charge of +1, with two unpaired electrons and 63% of the atoms' spin on two N, it has 4 N at 2.34 to 2.39 Å, where Ga had 4 N at 1.93 Å. At a charge of +2, with one unpaired electron and 73% of the atoms' spin on three N, it has 4 N at 2.33 to 2.39 Å, where Ga had 4 N at 1.93 Å.", "The defect's own relaxation in HSE06 gained 0.02 eV at +3, 0.29 eV at +2, 0.19 eV at +1, 0.01 eV at 0 and 0.02 eV at −1. With self-interaction taken out, the study in r²SCAN traps a hole 1.92 eV from the valence-band top, at a charge of 0. Methods can differ by half an eV or more on such a carrier, even on one structure.", "At a charge of 0 the defect can capture an electron from the conduction-band bottom, which frees 3.62 eV. The atoms then move, by 2.4 amu^½ Å in mass-weighted distance, and give 0.77 eV to phonons, so the emission peaks at 2.84 eV. Of that relaxation, 0.22 eV is the correction for the cell's size, mostly for the ions' polarisation beyond it. The motion and its forces are only those within the cell. By the forces that set off that motion, the phonons' mean energy is 69 meV, and so the Huang–Rhys factor is 11. That makes the band 0.55 eV wide at half its height in the cold, and 0.58 eV at 300 K. The two states' parabolas cross 2.6 eV up, which is the classical barrier to capture without light. Any error in HSE06's gap passes into these energies. Stiff modes rule the phonons' mean energy, so the Huang–Rhys factor is a lower bound. This hybrid's light, as it's calculated here, wasn't checked against measurement.", "HSE06 often makes so wide a gap too narrow, by a few tenths of an eV or, in the widest, by over 2 eV, so levels may lie further from one edge or both than is given, and one just inside the true gap may be missed.", "The search can miss holes that are trapped on separate anions, and the hybrid was given a further start for them only where its notes say so, on one choice of atoms. So a state with several holes may lie lower than any here, by some tenths of an eV or more, which would move or add levels on the valence band's side."], "on DD-RSH-CAM": ["Our DFT code then relaxed the perfect cell and seven of the defect's structures in DD-RSH-CAM, on the same lattice. The perfect cell's atoms moved by up to 0.01 Å, which gained 0.00 eV, and the defect's structures were given the same moves beforehand. The valence-band top and the gap of 5.99 eV are DD-RSH-CAM's by our DFT code for the crystal's own cell, whose atoms were relaxed likewise, but on a k-mesh and with its symmetry kept. That hardly changed the gap. DD-RSH-CAM's share of exact exchange falls from 100% at short range to 23% at long range, which is the inverse of the crystal's electronic permittivity, and is half way between at 0.3 Å.", "A charge of +3 isn't counted, since in r²SCAN the last carrier at +3 lies on the host, and is repelled by the defect.", "At each structure's end our DFT code searched for a lower electronic state, with the net spin free. The atoms were held in that search, so it can miss a state that is lower only once they have moved. For the states that count it found none more than 0.03 eV lower.", "With r²SCAN, VASP also relaxed the states that are stable or nearly so in a larger supercell, of 128 atoms whose images lie 11.8 Å apart, and corrected them likewise. That changed their energies by +0.10 eV at +3, −0.31 eV at +2, +0.03 eV at +1, +0.11 eV at 0 and +0.14 eV at −1. DD-RSH-CAM wasn't run in that cell, and its energies at those charges are given the same changes. A still larger cell might move a level by up to as much again, either way. Any other charge takes the change of the nearest one that was repeated without a trapped carrier. Where its own hole is spread and not trapped, that state takes the change of the one without it. An exception is a charge of +2, where DD-RSH-CAM's energy is changed by +0.07 eV instead. There the larger cell seems to have fallen into a lower form that DD-RSH-CAM's cell already has, and whose gain would otherwise count twice. Relaxed in r²SCAN from DD-RSH-CAM's structure, and corrected likewise, the first cell too ends below its earlier energy, by at least the part that is left out.", "As the Fermi level rises through the gap, the defect's charge seems to go from +3 to +2, then +1, then 0, then −1. (+3/+2) isn't settled, and came out 0.56 eV above the valence-band top and 5.43 eV below the conduction-band bottom. (+2/+1) lies 1.09 eV above the valence-band top and 4.90 eV below the conduction-band bottom. (+1/0) lies 1.59 eV above the valence-band top and 4.40 eV below the conduction-band bottom. (0/−1) lies 2.28 eV above the valence-band top and 3.71 eV below the conduction-band bottom.", "Counting from the valence-band top, the study from r²SCAN's energies, in HSE06's gap of 5.2 eV, has (+3/+2) at 0.14 eV; (+2/+1) at 0.62 eV; (+1/0) unsettled at 1.04 eV; (0/−1) at 1.92 eV. That puts (+3/+2) 5.09 eV, (+2/+1) 4.61 eV and (0/−1) 3.31 eV below HSE06's conduction-band bottom. That study's energy at a charge of 0 isn't plain r²SCAN's, whose self-interaction tends to spread a carrier. The trapped hole's energy is taken from its orbital, as calculated in the same structure without that carrier. Not all of that study's levels are settled.", "At a charge of −1, it has 4 N at 2.38 to 2.47 Å, where Ga had 4 N at 1.94 Å. At a charge of 0, with one unpaired electron and 67% of the atoms' spin on one N, it has 4 N at 2.35 to 2.46 Å, where Ga had 4 N at 1.94 Å. At a charge of +1, with two unpaired electrons and 67% of the atoms' spin on two N, it has 4 N at 2.35 to 2.39 Å, where Ga had 4 N at 1.94 Å. At a charge of +2, with one unpaired electron and 76% of the atoms' spin on three N, it has 4 N at 2.35 to 2.39 Å, where Ga had 4 N at 1.94 Å. At a charge of +3, with four unpaired electrons and 79% of the atoms' spin on four N and one Ba, it has 4 N at 2.35 to 2.39 Å, where Ga had 4 N at 1.94 Å.", "The defect's own relaxation in DD-RSH-CAM gained 0.04 eV at +3, 0.37 eV at +2, 0.26 eV at +1, 0.02 eV at 0 and 0.02 eV at −1. With self-interaction taken out, the study in r²SCAN traps a hole 1.92 eV from the valence-band top, at a charge of 0. Methods can differ by half an eV or more on such a carrier, even on one structure.", "At a charge of 0 the defect can capture an electron from the conduction-band bottom, which frees 3.71 eV. The atoms then move, by 2.3 amu^½ Å in mass-weighted distance, and give 0.82 eV to phonons, so the emission peaks at 2.89 eV. Of that relaxation, 0.22 eV is the correction for the cell's size, mostly for the ions' polarisation beyond it. The motion and its forces are only those within the cell. By the forces that set off that motion, the phonons' mean energy is 70 meV, and so the Huang–Rhys factor is 12. That makes the band 0.57 eV wide at half its height in the cold, and 0.60 eV at 300 K. The two states' parabolas cross 2.5 eV up, which is the classical barrier to capture without light. Any error in DD-RSH-CAM's gap passes into these energies. Stiff modes rule the phonons' mean energy, so the Huang–Rhys factor is a lower bound. This hybrid's light, as it's calculated here, wasn't checked against measurement.", "The search can miss holes that are trapped on separate anions, and the hybrid was given a further start for them only where its notes say so, on one choice of atoms. So a state with several holes may lie lower than any here, by some tenths of an eV or more, which would move or add levels on the valence band's side."]}, "run_times": ["HSE06 single point, with a search for lower states, in our DFT code, 2 runs (64 atoms): 72 to 99 s each on 8 vCPUs (AMD EPYC).", "HSE06 relaxation, with a search for lower states, in our DFT code, 8 runs (64 atoms): 53 to 883 s each on 8 vCPUs (AMD EPYC, Intel Xeon).", "HSE06 band edges of the host in our DFT code (16 atoms): 16 s on 16 vCPUs (AMD EPYC).", "HSE06 relaxation of the host's own cell in our DFT code (16 atoms): 155 s on 8 vCPUs (Intel Xeon).", "HSE06 band edges of the host in our DFT code (16 atoms): 84 s on 8 vCPUs (Intel Xeon).", "DD-RSH-CAM single point, with a search for lower states, in our DFT code, 2 runs (64 atoms): 61 to 124 s each on 8 vCPUs (AMD EPYC).", "DD-RSH-CAM relaxation, with a search for lower states, in our DFT code, 8 runs (64 atoms): 70 to 2,145 s each on 8 vCPUs (AMD EPYC, Intel Xeon).", "DD-RSH-CAM band edges of the host in our DFT code (16 atoms): 28 s on 16 vCPUs (AMD EPYC).", "DD-RSH-CAM relaxation of the host's own cell in our DFT code (16 atoms): 94 s on 8 vCPUs (AMD EPYC).", "DD-RSH-CAM band edges of the host in our DFT code (16 atoms): 79 s on 8 vCPUs (AMD EPYC).", "HSE06 single point of a reference in our DFT code, 2 runs (1 to 4 atoms): 30 to 38 s each on 8 vCPUs (AMD EPYC).", "r²SCAN single point, with a search for lower states, in our DFT code, 6 runs (64 atoms): 20 to 213 s each on 8 vCPUs (AMD EPYC, Intel Xeon).", "r²SCAN single point of a reference in our DFT code, 2 runs (1 to 4 atoms): 4 s each on 8 vCPUs (AMD EPYC)."]}